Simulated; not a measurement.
{"material": "amorphous Hf₀.₈La₀.₂O₁.₉ on In₂AsP", "family": "amorphous insulators on silicon, germanium and other cubic channels", "design": {"channel": "In2AsP", "host": "Hf", "guest": "La", "share": 0.2, "nitrogen": 0}, "what": "one periodic stack of amorphous Hf₀.₈La₀.₂O₁.₉ and In₂AsP(001), with two interfaces", "formula": "Hf40In48La10As20O107P20", "method": "A stack is periodic, with two abrupt interfaces on In₂AsP(001), and has no native oxide, interlayer, hydrogen or fixed charge. Both of the channel's faces end in In. The insulator has just enough extra anions to take the electrons of the faces' cut bonds. The channel is an unstrained, ordered cell of eight atoms, and not a random alloy. The insulator was melted and quenched between the faces by the learned potential PET-MAD, with every mass set to 25 u, under restraints that keep the channel whole, its back bonds free of anions, the anions apart and the film unpolarised. Then r²SCAN relaxed it for up to about eight steps at one k-point, with the channel's inner planes held, and lined up the two sides by the potentials at their atoms. The insulator's edges are medians over 6 cells of the glass alone, which PET-MAD quenched and r²SCAN relaxed. They are from PBE0 with 1/ε∞ of exact exchange, in one snapshot of PET-MAD's zero-point and 300 K vibrations. The channel's edges are HSE06's at r²SCAN's lattice, with the valence edge raised as spin–orbit coupling raises r²SCAN's. The code is our DFT code, but for the channel's lattice and spin–orbit shift and the glass's ε∞, which are VASP's.", "check_against_measurements": {"summary": "This method failed its check, against internal photoemission from one group on 12 channels and photoemission from seven groups on silicon. Between channels, a change in the insulator's conduction edge over the channel's valence edge was 0.68 eV off (root mean square), where 0.5 was allowed and predicting no change gives 0.70. A change of insulator was 0.69 eV off for electrons, against 0.64, and 0.87 for holes, against 0.92. Without silica, both were about twice as far off as predicting no change. Against internal photoemission, the conduction edges of insulators other than silica lay 0.5 eV too low on silicon, on average, and 0.5 eV too high on germanium. Barriers for holes were 0.7 eV too high on average, and Al₂O₃'s and HfO₂'s on silicon 0.9 to 2.3 eV too high. Nine of the alloy channels weren't compared, SiGe among them. The channel's gap, which the barrier for electrons subtracts, is unchecked, as are the density, the permittivity and the bonds.", "properties": {}}, "caveats": ["The potential feels no long-range field, and it sets where the ions near the interface end up, and so the interface's dipole. Melting eight pairs again in r²SCAN moved their mean barriers by up to 0.7 eV, and the standard errors leave that out.", "A stack has a gap if r²SCAN gives it over 0.3 eV at its one k-point. The others are averaged in, and the mean is unsound if they are the majority.", "By our own rule, a cell is partly crystallised if its cations' strongest Bragg peak is over half a perfect crystal's. Glassy ones have 0.15 to 0.4 of it, and some lie between.", "The hybrid's gaps of these glasses can miss those of real films by about 2 eV either way. Silica's is 9.9 eV against a measured 8.9 (Afanas'ev and Stesmans, 2000)."], "this_stack": {"electron_barrier_ev": 2.96, "hole_barrier_ev": 2.51, "r2scan_gap_at_one_k_point_ev": 1.532}, "mean_of_all_stacks": {"electron_barrier_ev": 3.024, "hole_barrier_ev": 2.449, "percent_with_a_gap": 100.0}, "partly_crystallised": false, "strongest_bragg_peak_of_the_cations": 0.224, "mean_atom_of_the_channel_faces": {"bonds_to_insulator_anions": 2.312, "bonds_to_insulator_cations": 0.062, "bonds_along_the_face": 0.0, "share_with_under_four_bonds": 0.062}, "largest_force_left_ev_angstrom": 0.076, "quench_ps": 13.8, "structure_from_learned_potential": {"lattice_angstrom": [[12.012, 0.0, 0.0], [0.0, 12.012, 0.0], [0.0, 0.0, 32.165]], "sites_fractional": [["In", 0.0113, 0.037, 0.4808], ["In", 0.2553, 0.2688, 0.4734], ["In", 0.0252, 0.523, 0.4656], ["In", 0.2636, 0.7571, 0.4713], ["In", 0.5116, 0.9792, 0.4684], ["In", 0.7304, 0.2409, 0.4449], ["In", 0.4827, 0.4832, 0.4606], ["In", 0.787, 0.7672, 0.4805], ["P", 0.1376, 0.3867, 0.4212], ["As", 0.3752, 0.1214, 0.4263], ["P", 0.1308, 0.8911, 0.43], ["As", 0.3741, 0.6303, 0.4171], ["P", 0.6236, 0.3915, 0.4122], ["As", 0.8904, 0.122, 0.419], ["P", 0.6488, 0.8747, 0.4226], ["As", 0.8795, 0.6361, 0.4229], ["In", 0.0151, 0.2594, 0.3741], ["In", 0.2486, 0.0028, 0.3763], ["In", 0.0132, 0.7623, 0.3771], ["In", 0.2502, 0.5051, 0.371], ["In", 0.4969, 0.2439, 0.3742], ["In", 0.7479, 0.0003, 0.3724], ["In", 0.5151, 0.7575, 0.3751], ["In", 0.7564, 0.5142, 0.3716], ["P", 0.125, 0.125, 0.3268], ["As", 0.375, 0.375, 0.3268], ["P", 0.125, 0.625, 0.3268], ["As", 0.375, 0.875, 0.3268], ["P", 0.625, 0.125, 0.3268], ["As", 0.875, 0.375, 0.3268], ["P", 0.625, 0.625, 0.3268], ["As", 0.875, 0.875, 0.3268], ["In", 0.004, 0.0, 0.2801], ["In", 0.246, 0.25, 0.2801], ["In", 0.004, 0.5, 0.2801], ["In", 0.246, 0.75, 0.2801], ["In", 0.504, 0.0, 0.2801], ["In", 0.746, 0.25, 0.2801], ["In", 0.504, 0.5, 0.2801], ["In", 0.746, 0.75, 0.2801], ["P", 0.125, 0.375, 0.2334], ["As", 0.375, 0.125, 0.2334], ["P", 0.125, 0.875, 0.2334], ["As", 0.375, 0.625, 0.2334], ["P", 0.625, 0.375, 0.2334], ["As", 0.875, 0.125, 0.2334], ["P", 0.625, 0.875, 0.2334], ["As", 0.875, 0.625, 0.2334], ["In", 0.004, 0.25, 0.1867], ["In", 0.246, 0.0, 0.1867], ["In", 0.004, 0.75, 0.1867], ["In", 0.246, 0.5, 0.1867], ["In", 0.504, 0.25, 0.1867], ["In", 0.746, 0.0, 0.1867], ["In", 0.504, 0.75, 0.1867], ["In", 0.746, 0.5, 0.1867], ["P", 0.125, 0.125, 0.14], ["As", 0.375, 0.375, 0.14], ["P", 0.125, 0.625, 0.14], ["As", 0.375, 0.875, 0.14], ["P", 0.625, 0.125, 0.14], ["As", 0.875, 0.375, 0.14], ["P", 0.625, 0.625, 0.14], ["As", 0.875, 0.875, 0.14], ["In", 0.9975, 0.0075, 0.0951], ["In", 0.2414, 0.2531, 0.0923], ["In", 0.004, 0.4997, 0.0884], ["In", 0.2501, 0.7431, 0.0935], ["In", 0.5132, 0.9901, 0.0935], ["In", 0.749, 0.2477, 0.0939], ["In", 0.4978, 0.5063, 0.0944], ["In", 0.7534, 0.7424, 0.0918], ["P", 0.1227, 0.3693, 0.0392], ["As", 0.3815, 0.1214, 0.0506], ["P", 0.1235, 0.8773, 0.0537], ["As", 0.3642, 0.6117, 0.042], ["P", 0.6318, 0.3873, 0.0523], ["As", 0.8692, 0.1207, 0.0446], ["P", 0.6259, 0.8587, 0.0447], ["As", 0.8766, 0.6257, 0.0361], ["In", 0.0016, 0.2347, 0.9932], ["In", 0.2317, 0.0112, 0.0101], ["In", 0.0134, 0.7753, 0.9985], ["In", 0.2687, 0.4596, 0.9876], ["In", 0.5026, 0.267, 0.0124], ["In", 0.7611, 0.9659, 0.9982], ["In", 0.5082, 0.7231, 0.9967], ["In", 0.7198, 0.5089, 0.9938], ["O", 0.8219, 0.4345, 0.8525], ["Hf", 0.4977, 0.2142, 0.5214], ["O", 0.944, 0.1303, 0.5348], ["O", 0.1791, 0.2905, 0.763], ["Hf", 0.9977, 0.0613, 0.6865], ["Hf", 0.5478, 0.1951, 0.7583], ["O", 0.7193, 0.4944, 0.5788], ["O", 0.0874, 0.2123, 0.6841], ["O", 0.15, 0.7418, 0.9595], ["O", 0.0387, 0.5948, 0.5826], ["O", 0.591, 0.8282, 0.7283], ["La", 0.2065, 0.402, 0.8649], ["O", 0.873, 0.6514, 0.5282], ["O", 0.1654, 0.7929, 0.5623], ["O", 0.2573, 0.9605, 0.9484], ["Hf", 0.5671, 0.9956, 0.5876], ["O", 0.7873, 0.0858, 0.9487], ["Hf", 0.6685, 0.1037, 0.842], ["Hf", 0.5509, 0.4719, 0.5702], ["Hf", 0.4888, 0.567, 0.9091], ["O", 0.5797, 0.3026, 0.5626], ["Hf", 0.8025, 0.8553, 0.8185], ["O", 0.2111, 0.0106, 0.8625], ["O", 0.7981, 0.1919, 0.8729], ["La", 0.6692, 0.2353, 0.6319], ["O", 0.6477, 0.6134, 0.7805], ["Hf", 0.3084, 0.8065, 0.927], ["O", 0.4393, 0.6854, 0.6773], ["O", 0.2832, 0.0918, 0.7161], ["O", 0.892, 0.1571, 0.6448], ["Hf", 0.1092, 0.6337, 0.9126], ["Hf", 0.8045, 0.2942, 0.7334], ["O", 0.5173, 0.348, 0.7943], ["O", 0.4152, 0.2676, 0.73], ["O", 0.1876, 0.6686, 0.7362], ["O", 0.9186, 0.2671, 0.937], ["Hf", 0.5761, 0.6714, 0.8331], ["Hf", 0.0301, 0.2806, 0.5399], ["O", 0.5491, 0.5516, 0.515], ["O", 0.1305, 0.2475, 0.8999], ["O", 0.1344, 0.1286, 0.9776], ["O", 0.0371, 0.3197, 0.8312], ["O", 0.8789, 0.5557, 0.6274], ["O", 0.4728, 0.8472, 0.953], ["Hf", 0.9688, 0.224, 0.8771], ["O", 0.3423, 0.6557, 0.5163], ["O", 0.5993, 0.8421, 0.8328], ["O", 0.9631, 0.1186, 0.8268], ["O", 0.65, 0.7777, 0.5162], ["Hf", 0.4644, 0.2701, 0.914], ["O", 0.9456, 0.5851, 0.7899], ["Hf", 0.0324, 0.2156, 0.78], ["O", 0.6083, 0.1704, 0.4779], ["O", 0.7511, 0.4253, 0.7681], ["O", 0.9154, 0.349, 0.5868], ["O", 0.103, 0.9523, 0.7141], ["O", 0.5827, 0.4327, 0.6368], ["O", 0.1331, 0.0782, 0.7858], ["La", 0.0005, 0.7969, 0.7365], ["Hf", 0.0514, 0.9717, 0.8318], ["O", 0.2314, 0.5983, 0.6428], ["O", 0.1137, 0.1853, 0.4949], ["La", 0.0964, 0.4858, 0.7507], ["O", 0.5787, 0.215, 0.9562], ["Hf", 0.23, 0.9677, 0.7563], ["La", 0.2339, 0.5787, 0.5625], ["O", 0.918, 0.8968, 0.9701], ["Hf", 0.2713, 0.2912, 0.584], ["O", 0.5781, 0.582, 0.9671], ["O", 0.1444, 0.8558, 0.7947], ["O", 0.4119, 0.4168, 0.8943], ["O", 0.3761, 0.4266, 0.5845], ["O", 0.0688, 0.0119, 0.6284], ["O", 0.7891, 0.6943, 0.8391], ["O", 0.6652, 0.2022, 0.7096], ["O", 0.5746, 0.9075, 0.6459], ["O", 0.7159, 0.8824, 0.939], ["O", 0.3469, 0.1612, 0.8956], ["Hf", 0.2434, 0.2515, 0.7051], ["Hf", 0.1279, 0.8614, 0.6175], ["Hf", 0.6744, 0.386, 0.8272], ["O", 0.3045, 0.2846, 0.6465], ["Hf", 0.8842, 0.5132, 0.5642], ["O", 0.3887, 0.3361, 0.9697], ["O", 0.9562, 0.423, 0.5142], ["O", 0.9331, 0.92, 0.7885], ["O", 0.6084, 0.2687, 0.8759], ["Hf", 0.2665, 0.7313, 0.6858], ["O", 0.4002, 0.8771, 0.8798], ["O", 0.0879, 0.5558, 0.8551], ["O", 0.9309, 0.8756, 0.5069], ["O", 0.7521, 0.9695, 0.8652], ["O", 0.3433, 0.1893, 0.5468], ["O", 0.1027, 0.2534, 0.5975], ["O", 0.8063, 0.7674, 0.7576], ["Hf", 0.0312, 0.5944, 0.6501], ["La", 0.2767, 0.7027, 0.8126], ["O", 0.4665, 0.7341, 0.7828], ["O", 0.2116, 0.7419, 0.8808], ["O", 0.5087, 0.1024, 0.8119], ["O", 0.1829, 0.3727, 0.5374], ["O", 0.5157, 0.0437, 0.5312], ["O", 0.8889, 0.9339, 0.6855], ["O", 0.1092, 0.6512, 0.499], ["O", 0.9386, 0.8718, 0.8653], ["Hf", 0.7247, 0.5273, 0.6477], ["O", 0.4159, 0.3411, 0.4896], ["Hf", 0.5308, 0.7489, 0.6287], ["O", 0.5477, 0.039, 0.8844], ["O", 0.9469, 0.6311, 0.9104], ["O", 0.0605, 0.4397, 0.6662], ["Hf", 0.3879, 0.027, 0.8552], ["O", 0.3285, 0.8589, 0.7223], ["O", 0.2871, 0.8556, 0.6406], ["O", 0.6911, 0.5853, 0.7049], ["O", 0.4223, 0.8376, 0.4881], ["O", 0.5045, 0.1137, 0.6223], ["O", 0.3706, 0.6513, 0.94], ["O", 0.0136, 0.0581, 0.9006], ["O", 0.4208, 0.6297, 0.8538], ["O", 0.9419, 0.6116, 0.707], ["O", 0.5872, 0.707, 0.896], ["O", 0.4951, 0.8391, 0.5762], ["Hf", 0.5522, 0.6636, 0.7323], ["La", 0.4058, 0.0003, 0.6737], ["Hf", 0.3828, 0.413, 0.7646], ["Hf", 0.4977, 0.7269, 0.5282], ["O", 0.3649, 0.948, 0.7986], ["O", 0.6987, 0.2228, 0.7934], ["Hf", 0.7391, 0.2429, 0.9297], ["O", 0.5217, 0.0368, 0.7333], ["O", 0.6721, 0.6791, 0.6324], ["O", 0.8089, 0.3625, 0.6736], ["Hf", 0.8658, 0.957, 0.9146], ["Hf", 0.8077, 0.5981, 0.7538], ["O", 0.7332, 0.3942, 0.9494], ["Hf", 0.9058, 0.5749, 0.8528], ["La", 0.7234, 0.9678, 0.7132], ["O", 0.9581, 0.3483, 0.7485], ["O", 0.9688, 0.8293, 0.5933], ["La", 0.3864, 0.4736, 0.6596], ["O", 0.4594, 0.524, 0.732], ["O", 0.908, 0.145, 0.7358], ["O", 0.6916, 0.982, 0.787], ["La", 0.8968, 0.0133, 0.5878], ["O", 0.2705, 0.4241, 0.7136], ["O", 0.6032, 0.5115, 0.858], ["O", 0.0947, 0.754, 0.6646], ["Hf", 0.0089, 0.7503, 0.5397], ["Hf", 0.58, 0.8735, 0.904], ["O", 0.1813, 0.4925, 0.9325], ["Hf", 0.9829, 0.303, 0.6424], ["O", 0.4796, 0.6254, 0.5878], ["Hf", 0.1791, 0.0955, 0.9167], ["Hf", 0.5243, 0.9075, 0.7786], ["O", 0.7131, 0.0659, 0.5934], ["O", 0.2709, 0.4912, 0.8002]]}, "structure_after_r2scan": {"lattice_angstrom": [[12.012, 0.0, 0.0], [0.0, 12.012, 0.0], [0.0, 0.0, 32.165]], "sites_fractional": [["In", 0.0011, 0.0298, 0.481], ["In", 0.2455, 0.262, 0.4757], ["In", 0.0163, 0.5156, 0.4657], ["In", 0.2529, 0.7484, 0.4703], ["In", 0.5009, 0.9721, 0.4686], ["In", 0.7269, 0.2385, 0.4479], ["In", 0.4728, 0.4779, 0.4604], ["In", 0.7796, 0.7599, 0.4796], ["P", 0.1343, 0.3819, 0.4219], ["As", 0.3696, 0.1184, 0.4269], ["P", 0.1233, 0.8868, 0.43], ["As", 0.3707, 0.6277, 0.4162], ["P", 0.6197, 0.3873, 0.4136], ["As", 0.8847, 0.1203, 0.4195], ["P", 0.6439, 0.8729, 0.423], ["As", 0.8744, 0.6316, 0.4223], ["In", 0.0114, 0.2562, 0.3746], ["In", 0.2444, 0.9989, 0.3769], ["In", 0.0095, 0.7582, 0.3774], ["In", 0.2464, 0.501, 0.3713], ["In", 0.494, 0.2404, 0.375], ["In", 0.7447, 0.9987, 0.3729], ["In", 0.5132, 0.7556, 0.3753], ["In", 0.7521, 0.5093, 0.3719], ["P", 0.125, 0.125, 0.3268], ["As", 0.375, 0.375, 0.3268], ["P", 0.125, 0.625, 0.3268], ["As", 0.375, 0.875, 0.3268], ["P", 0.625, 0.125, 0.3268], ["As", 0.875, 0.375, 0.3268], ["P", 0.625, 0.625, 0.3268], ["As", 0.875, 0.875, 0.3268], ["In", 0.004, 0.0, 0.2801], ["In", 0.246, 0.25, 0.2801], ["In", 0.004, 0.5, 0.2801], ["In", 0.246, 0.75, 0.2801], ["In", 0.504, 0.0, 0.2801], ["In", 0.746, 0.25, 0.2801], ["In", 0.504, 0.5, 0.2801], ["In", 0.746, 0.75, 0.2801], ["P", 0.125, 0.375, 0.2334], ["As", 0.375, 0.125, 0.2334], ["P", 0.125, 0.875, 0.2334], ["As", 0.375, 0.625, 0.2334], ["P", 0.625, 0.375, 0.2334], ["As", 0.875, 0.125, 0.2334], ["P", 0.625, 0.875, 0.2334], ["As", 0.875, 0.625, 0.2334], ["In", 0.004, 0.25, 0.1867], ["In", 0.246, 0.0, 0.1867], ["In", 0.004, 0.75, 0.1867], ["In", 0.246, 0.5, 0.1867], ["In", 0.504, 0.25, 0.1867], ["In", 0.746, 0.0, 0.1867], ["In", 0.504, 0.75, 0.1867], ["In", 0.746, 0.5, 0.1867], ["P", 0.125, 0.125, 0.14], ["As", 0.375, 0.375, 0.14], ["P", 0.125, 0.625, 0.14], ["As", 0.375, 0.875, 0.14], ["P", 0.625, 0.125, 0.14], ["As", 0.875, 0.375, 0.14], ["P", 0.625, 0.625, 0.14], ["As", 0.875, 0.875, 0.14], ["In", 0.9954, 0.0098, 0.0945], ["In", 0.2399, 0.2541, 0.091], ["In", 0.005, 0.4972, 0.0877], ["In", 0.2491, 0.744, 0.0939], ["In", 0.5096, 0.9933, 0.0934], ["In", 0.7501, 0.2462, 0.0934], ["In", 0.4978, 0.506, 0.0944], ["In", 0.7532, 0.7416, 0.0917], ["P", 0.1247, 0.3725, 0.0369], ["As", 0.3772, 0.1205, 0.0485], ["P", 0.1198, 0.8754, 0.0538], ["As", 0.3607, 0.6108, 0.0433], ["P", 0.6311, 0.3857, 0.0521], ["As", 0.8662, 0.1191, 0.0428], ["P", 0.6218, 0.8581, 0.0457], ["As", 0.8717, 0.6208, 0.036], ["In", 0.9991, 0.2358, 0.9919], ["In", 0.2268, 0.007, 0.0091], ["In", 0.0061, 0.7718, 0.9999], ["In", 0.2714, 0.4743, 0.9833], ["In", 0.4984, 0.2698, 0.0118], ["In", 0.7536, 0.9616, 0.9978], ["In", 0.5086, 0.7179, 0.9995], ["In", 0.7144, 0.505, 0.9918], ["O", 0.8051, 0.4254, 0.8526], ["Hf", 0.4877, 0.207, 0.5204], ["O", 0.9313, 0.1232, 0.5345], ["O", 0.1604, 0.2792, 0.7632], ["Hf", 0.9817, 0.0494, 0.6868], ["Hf", 0.5305, 0.1838, 0.7589], ["O", 0.7061, 0.4864, 0.5788], ["O", 0.0722, 0.1999, 0.6841], ["O", 0.1391, 0.7278, 0.9606], ["O", 0.0261, 0.585, 0.5824], ["O", 0.5791, 0.8179, 0.7289], ["La", 0.1921, 0.3924, 0.8653], ["O", 0.8627, 0.6428, 0.5274], ["O", 0.154, 0.7826, 0.563], ["O", 0.2417, 0.9459, 0.948], ["Hf", 0.5508, 0.9866, 0.5884], ["O", 0.7763, 0.0772, 0.9477], ["Hf", 0.6535, 0.0933, 0.8424], ["Hf", 0.5372, 0.4632, 0.5707], ["Hf", 0.4767, 0.5539, 0.9095], ["O", 0.5675, 0.2955, 0.562], ["Hf", 0.7872, 0.8446, 0.8187], ["O", 0.1974, 0.9996, 0.8621], ["O", 0.783, 0.1858, 0.8725], ["La", 0.6568, 0.2264, 0.6319], ["O", 0.6339, 0.602, 0.7805], ["Hf", 0.2934, 0.7896, 0.9289], ["O", 0.4229, 0.6747, 0.6781], ["O", 0.2672, 0.083, 0.7176], ["O", 0.8768, 0.1475, 0.644], ["Hf", 0.0904, 0.6228, 0.9127], ["Hf", 0.7871, 0.2835, 0.733], ["O", 0.5028, 0.3373, 0.7944], ["O", 0.398, 0.2569, 0.7311], ["O", 0.1722, 0.6588, 0.7368], ["O", 0.9063, 0.2599, 0.9368], ["Hf", 0.5647, 0.6603, 0.8337], ["Hf", 0.0167, 0.2737, 0.5395], ["O", 0.5377, 0.5418, 0.5155], ["O", 0.1165, 0.2354, 0.8989], ["O", 0.1272, 0.1227, 0.977], ["O", 0.021, 0.3101, 0.8308], ["O", 0.8637, 0.5516, 0.6273], ["O", 0.4573, 0.8294, 0.9539], ["Hf", 0.9545, 0.2139, 0.8768], ["O", 0.331, 0.6451, 0.5146], ["O", 0.5853, 0.8313, 0.8338], ["O", 0.9468, 0.1084, 0.8269], ["O", 0.638, 0.7637, 0.513], ["Hf", 0.4512, 0.2605, 0.9139], ["O", 0.929, 0.5742, 0.7912], ["Hf", 0.0148, 0.2051, 0.78], ["O", 0.6021, 0.1645, 0.4785], ["O", 0.7342, 0.4139, 0.7677], ["O", 0.9035, 0.3418, 0.5864], ["O", 0.0885, 0.9424, 0.7142], ["O", 0.5677, 0.425, 0.6366], ["O", 0.1165, 0.0679, 0.7862], ["La", 0.9856, 0.7856, 0.7373], ["Hf", 0.0353, 0.9612, 0.8318], ["O", 0.218, 0.5885, 0.6431], ["O", 0.1027, 0.1772, 0.495], ["La", 0.0808, 0.4758, 0.753], ["O", 0.5679, 0.207, 0.9562], ["Hf", 0.215, 0.9583, 0.7571], ["La", 0.2246, 0.5713, 0.5628], ["O", 0.9071, 0.8884, 0.9702], ["Hf", 0.2587, 0.2808, 0.5841], ["O", 0.5676, 0.5752, 0.9679], ["O", 0.1285, 0.8457, 0.7949], ["O", 0.3964, 0.404, 0.892], ["O", 0.3613, 0.4159, 0.585], ["O", 0.0532, 0.0017, 0.6284], ["O", 0.7694, 0.6837, 0.8407], ["O", 0.6484, 0.189, 0.7091], ["O", 0.5511, 0.8977, 0.646], ["O", 0.7013, 0.8736, 0.939], ["O", 0.3338, 0.1489, 0.897], ["Hf", 0.2273, 0.2421, 0.7056], ["Hf", 0.1129, 0.8513, 0.618], ["Hf", 0.6584, 0.3743, 0.8271], ["O", 0.2878, 0.2728, 0.6468], ["Hf", 0.8714, 0.5058, 0.5643], ["O", 0.3887, 0.3428, 0.9688], ["O", 0.9437, 0.4157, 0.5135], ["O", 0.917, 0.9114, 0.7887], ["O", 0.5923, 0.2574, 0.8754], ["Hf", 0.2515, 0.7224, 0.6867], ["O", 0.385, 0.8642, 0.8815], ["O", 0.0704, 0.5459, 0.8557], ["O", 0.9231, 0.8687, 0.5067], ["O", 0.7417, 0.9626, 0.8645], ["O", 0.3306, 0.1823, 0.5452], ["O", 0.0899, 0.2429, 0.5969], ["O", 0.7939, 0.7537, 0.7594], ["Hf", 0.0168, 0.5833, 0.6505], ["La", 0.265, 0.6958, 0.8137], ["O", 0.4537, 0.722, 0.7831], ["O", 0.1972, 0.7296, 0.882], ["O", 0.492, 0.0919, 0.8122], ["O", 0.171, 0.3636, 0.5374], ["O", 0.5043, 0.0364, 0.5313], ["O", 0.8726, 0.9234, 0.6854], ["O", 0.0999, 0.6451, 0.498], ["O", 0.9243, 0.8582, 0.8654], ["Hf", 0.7098, 0.5193, 0.6475], ["O", 0.4075, 0.3349, 0.4892], ["Hf", 0.5097, 0.7387, 0.6281], ["O", 0.5345, 0.0252, 0.8844], ["O", 0.9282, 0.6206, 0.9116], ["O", 0.0456, 0.4281, 0.6654], ["Hf", 0.3734, 0.0133, 0.8562], ["O", 0.3133, 0.8496, 0.7227], ["O", 0.2727, 0.8461, 0.6409], ["O", 0.679, 0.579, 0.7044], ["O", 0.4122, 0.8291, 0.487], ["O", 0.4892, 0.1069, 0.6222], ["O", 0.3512, 0.6262, 0.9417], ["O", 0.9997, 0.0463, 0.9003], ["O", 0.4087, 0.622, 0.8556], ["O", 0.9292, 0.5981, 0.7078], ["O", 0.5743, 0.6942, 0.897], ["O", 0.4862, 0.8285, 0.5746], ["Hf", 0.5388, 0.6534, 0.7324], ["La", 0.3887, 0.9931, 0.6739], ["Hf", 0.3694, 0.4042, 0.7648], ["Hf", 0.4865, 0.7174, 0.5268], ["O", 0.35, 0.9343, 0.7996], ["O", 0.6824, 0.2109, 0.7929], ["Hf", 0.727, 0.235, 0.9296], ["O", 0.5042, 0.0256, 0.7339], ["O", 0.6509, 0.6694, 0.6317], ["O", 0.7898, 0.3535, 0.6735], ["Hf", 0.8527, 0.9455, 0.9144], ["Hf", 0.7934, 0.5854, 0.7538], ["O", 0.7181, 0.3882, 0.9476], ["Hf", 0.8875, 0.5656, 0.8539], ["La", 0.7086, 0.9635, 0.7139], ["O", 0.9402, 0.3369, 0.7482], ["O", 0.9559, 0.82, 0.5926], ["La", 0.3705, 0.464, 0.6601], ["O", 0.449, 0.5111, 0.7315], ["O", 0.8893, 0.1327, 0.7348], ["O", 0.6755, 0.9707, 0.7873], ["La", 0.8832, 0.0034, 0.587], ["O", 0.2554, 0.4137, 0.7146], ["O", 0.5879, 0.4996, 0.8581], ["O", 0.0793, 0.7436, 0.6647], ["Hf", 0.9986, 0.741, 0.5393], ["Hf", 0.5642, 0.8603, 0.9047], ["O", 0.1627, 0.4819, 0.9319], ["Hf", 0.9718, 0.2906, 0.6415], ["O", 0.4586, 0.6154, 0.5874], ["Hf", 0.1651, 0.084, 0.9162], ["Hf", 0.51, 0.8959, 0.7788], ["O", 0.698, 0.0522, 0.595], ["O", 0.2575, 0.4823, 0.8006]]}, "definitions": "The barrier for holes is the channel's valence edge less the insulator's, and that for electrons is the insulator's conduction edge less the channel's. By our own rule, the glass's valence edge passes over one filled level for every 20 anions, which in oxides usually puts it 0.2 to 0.7 eV under the highest, and with nitrogen can put it further. Its conduction edge passes over up to as many empty levels that are spread over fewer than ten atoms.", "run_times": ["r²SCAN and HSE06 on the channel's crystal in our DFT code (8 atoms): 118 s on 16 vCPUs (AMD EPYC).", "melt, quench and vibrations of the glass with PET-MAD, 6 runs (87 atoms): 775 to 842 s each on 4 vCPUs (Intel Xeon).", "r²SCAN relaxation of the glass in our DFT code, 6 runs (87 atoms): 113 to 552 s each on 16 vCPUs (AMD EPYC, Intel Xeon).", "levels of the glass in our DFT code, once with HSE06 and twice with dielectric-dependent PBE0, 6 runs (87 atoms): 281 to 565 s each on 16 vCPUs (AMD EPYC).", "melt and quench of the insulator on the channel with PET-MAD, 10 runs (245 atoms): 1,143 to 1,489 s each on 16 vCPUs (AMD EPYC).", "r²SCAN relaxation of the stack in our DFT code, 10 runs (245 atoms): 342 to 859 s each on 16 vCPUs (AMD EPYC, Intel Xeon)."]}